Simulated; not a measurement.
{"formula": "Ni12IrGe3", "space_group": "P4/mmm", "property": "orbital make-up of the electronic states", "method": {"name": "r²SCAN, with Löwdin's projections of the states", "program": "our DFT code", "known_error": "In our tests on 61 crystals, our DFT code and VASP agreed within 0.05 eV on a centre and 1 point on a share nine times in ten, but another choice of orbitals often changes a share by 10 to 60% of itself, and typically moves a centre by 0.1 eV, or by 0.3 for an early metal's d and 0.7 for a metal's p."}, "notes": ["Our DFT code projects the states on free atoms' orbitals, made orthogonal by Löwdin's method, and our own script averages over energy, so counts and shares are approximate.", "A shell's centre is the mean energy of the middle 80% of its filled states, over all its element's atoms, and its marks are the means around their 10% and 90% points. Its count includes its share of the bonds, so a formally empty shell has one too.", "Energies are from the Fermi level, and states are counted down to −12 eV, or −17 for Ge 4s and Ge 4p. A shell may have gaps between its marks, so its centre is a mean and needn't be a level. Weight in a distant band can pull a mark far out, and the centre too.", "Densities of states are of both spins, and are converged to about 5%, except beside narrow peaks and in dips. Those at the Fermi level are averaged over about 0.1 eV, so beside a steep edge they take in its tail.", "The rest of the states lies in shells that aren't named, such as most elements' outer s, or in no orbital, as between the atoms. Most metals' empty p shells aren't projected on, so their neighbours' counts and shares take in part of that weight.", "These states are calculated without spin–orbit coupling, which would split Ir 5d.", "The remaining notes are on the crystal's structure and ground state.", "The magnetic orders were compared without spin–orbit coupling, which is strong on Ir, and can change which is lowest.", "r²SCAN can give a metal moments that are too large, or that the real one lacks, and can choose the wrong order."], "caution": "The crystal's structure or ground state is in some doubt; see the notes after the results.", "values": {"filled_shells": {"Ni 3d": {"electrons_per_atom": 8.8, "centre_eV": -2.15, "lower_mark_eV": -4.2, "upper_mark_eV": -0.7}, "Ir 5d": {"electrons_per_atom": 8.0, "centre_eV": -3.6, "lower_mark_eV": -5.7, "upper_mark_eV": -0.6}, "Ge 4s": {"electrons_per_atom": 1.5, "centre_eV": -9.93, "lower_mark_eV": -11.8, "upper_mark_eV": -3.8}, "Ge 4p": {"electrons_per_atom": 3.1, "centre_eV": -4.99, "lower_mark_eV": -7.4, "upper_mark_eV": -2.2}}, "states_at_the_fermi_level_per_eV_per_atom": 0.81, "mean_states_per_eV_per_atom_in_ranges_from_the_fermi_level": {"−1.5 to 0 eV": 1.77, "−0.3 to 0 eV": 0.95, "0 to 0.3 eV": 0.63, "0 to 1.5 eV": 0.54}, "shares_at_the_fermi_level_percent": {"Ni 3d": 84, "Ir 5d": 8, "Ge 4p": 4, "Ge 4s": 1, "the rest": 4}, "states_at_the_fermi_level_per_eV_per_atom_of_its_element": {"Ni 3d": 0.91, "Ir 5d": 1.04, "Ge 4s": 0.031, "Ge 4p": 0.17}}, "structure": {"cell": {"a": 3.553, "c": 14.195}, "sites": [["Ni", "1a", 0, 0, 0], ["Ni", "1b", 0, 0, 0.5], ["Ni", "2g", 0, 0, 0.2526], ["Ni", "4i", 0, 0.5, 0.1277], ["Ni", "4i", 0, 0.5, 0.3761], ["Ir", "1c", 0.5, 0.5, 0], ["Ge", "1d", 0.5, 0.5, 0.5], ["Ge", "2h", 0.5, 0.5, 0.253]], "relaxed_in": "r²SCAN", "starting_structure": "a calculated one from the Alexandria database"}, "ground_state": {"method": "r²SCAN", "program": "our DFT code", "energy_above_hull_meV_per_atom": 35, "magnetic_order": "ferromagnetic", "kind_of_order_is_decided_in_this_method": false}, "notes_on_the_results": {"notes": ["Within 1.5 eV of the Fermi level the density of states, per eV and atom and averaged over about 0.1 eV, is highest (2.80) at −1.30 eV. Within 1.5 eV of the Fermi level it is lowest (0.32) at the upper end of that range.", "The remaining notes are on the crystal's structure and ground state.", "The magnetic order is undecided, since the lowest states are too close to rank with confidence."]}, "run_times": {"this_property": ["Our DFT code, r²SCAN single point with density of states (16 atoms, 300 k-points, 1,805-point k-mesh for the density of states, spin-polarised): 81 s on 16 vCPUs (AMD EPYC)."]}}